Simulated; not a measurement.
{"formula": "WO(Se2O5)(SeO3)", "space_group": "Cc", "property": "electric field gradients and quadrupole couplings", "method": {"name": "r²SCAN+rVV10", "program": "dft", "known_error": "In our tests on 74 crystals, 83 quadrupole couplings of various elements lay typically 10% from the measured ones, and within 25% four times in five, though small ones can be far off."}, "notes": ["The gradients are for atoms at rest. Vzz is the tensor's principal value of largest size. A coupling is the size of eQVzz/h, for the isotope's tabulated quadrupole moment Q (Stone, IAEA, INDC(NDS)-0833, 2021). A site's number counts its element's sites in the structure's order.", "Spin–orbit coupling is left out, which can move the gradients at and beside W. In our tests it moved some heavy elements' by next to nothing, and Bi's in Bi₂Se₃ by over half.", "We haven't compared a gradient at W with measurement, so the known error doesn't cover it.", "The remaining notes are on the crystal's structure and ground state.", "The gap in r²SCAN+rVV10 is typically 20 to 30% too narrow, by our tests."], "structure": {"cell": {"a": 13.913, "b": 6.462, "c": 9.229, "beta": 115.97}, "sites": [["W", "4a", 0, 0.2431, 0], ["Se", "4a", 0.1051, 0.1721, 0.3981], ["Se", "4a", 0.2577, 0.442, 0.8301], ["Se", "4a", 0.3685, 0.0932, 0.1154], ["O", "4a", -0.0046, 0.1898, 0.1985], ["O", "4a", 0.0242, 0.0412, 0.4697], ["O", "4a", 0.1313, 0.3199, 0.0805], ["O", "4a", 0.179, 0.0062, 0.8753], ["O", "4a", 0.2829, 0.291, 0.7115], ["O", "4a", 0.3426, 0.3411, 0.0447], ["O", "4a", 0.3391, 0.3466, 0.3734], ["O", "4a", 0.4329, 0.0146, 0.0028], ["O", "4a", 0.483, 0.1589, 0.2875]], "relaxed_in": "r²SCAN+rVV10", "starting_structure": "a calculated one from the Alexandria database"}, "values": {"sites": {"W": {"Vzz_1e21_V_per_m2": -15.5, "asymmetry": 0.46}, "Se1": {"Vzz_1e21_V_per_m2": -40.3, "asymmetry": 0.16}, "Se2": {"Vzz_1e21_V_per_m2": -40.4, "asymmetry": 0.56}, "Se3": {"Vzz_1e21_V_per_m2": -33.9, "asymmetry": 0.07}, "O1": {"Vzz_1e21_V_per_m2": 11.7, "asymmetry": 0.15, "Vzz_axis": "towards a neighbouring Se", "isotope": "17O", "quadrupole_coupling_size_MHz": 7.22, "highest_NQR_line_MHz": 2.15}, "O2": {"Vzz_1e21_V_per_m2": 13.1, "asymmetry": 0.26, "Vzz_axis": "towards a neighbouring Se", "isotope": "17O", "quadrupole_coupling_size_MHz": 8.13, "highest_NQR_line_MHz": 2.41}, "O3": {"Vzz_1e21_V_per_m2": -5.28, "asymmetry": 0.19, "Vzz_axis": "towards a neighbouring W", "isotope": "17O", "quadrupole_coupling_size_MHz": 3.27, "highest_NQR_line_MHz": 0.973}, "O4": {"Vzz_1e21_V_per_m2": 13.1, "asymmetry": 0.33, "Vzz_axis": "towards a neighbouring Se", "isotope": "17O", "quadrupole_coupling_size_MHz": 8.09, "highest_NQR_line_MHz": 2.38}, "O5": {"Vzz_1e21_V_per_m2": 12.9, "asymmetry": 0.43, "Vzz_axis": "towards a neighbouring Se", "isotope": "17O", "quadrupole_coupling_size_MHz": 7.95, "highest_NQR_line_MHz": 2.31}, "O6": {"Vzz_1e21_V_per_m2": 16.1, "asymmetry": 0.69, "Vzz_axis": "at 17° to its shortest bond (to Se)", "isotope": "17O", "quadrupole_coupling_size_MHz": 9.94, "highest_NQR_line_MHz": 2.77}, "O7": {"Vzz_1e21_V_per_m2": 13.8, "asymmetry": 0.18, "Vzz_axis": "towards a neighbouring Se", "isotope": "17O", "quadrupole_coupling_size_MHz": 8.54, "highest_NQR_line_MHz": 2.54}, "O8": {"Vzz_1e21_V_per_m2": 14.2, "asymmetry": 0.23, "Vzz_axis": "towards a neighbouring Se", "isotope": "17O", "quadrupole_coupling_size_MHz": 8.81, "highest_NQR_line_MHz": 2.62}, "O9": {"Vzz_1e21_V_per_m2": 12.2, "asymmetry": 0.15, "Vzz_axis": "towards a neighbouring Se", "isotope": "17O", "quadrupole_coupling_size_MHz": 7.54, "highest_NQR_line_MHz": 2.25}}}, "ground_state": {"method": "r²SCAN+rVV10", "program": "dft", "energy_above_hull_meV_per_atom": 62, "magnetic_order": "none"}, "notes_on_the_results": {"notes": ["By Löwdin's projections, O6's p orbital along the axis of Vzz holds 1.34 electrons, and the two across it 1.77 each on average; O7's p orbital along the axis of Vzz holds 1.42 electrons, and the two across it 1.78 each on average; O8's p orbital along the axis of Vzz holds 1.39 electrons, and the two across it 1.77 each on average. These counts move charge from anions to cations, so they compare only between sites with like neighbours, and to about 0.03 electron. In our tests such counts followed large changes of a gradient, but not always those of about 10%."]}, "run_times": {"this_property": ["r²SCAN+rVV10 single point with electric field gradients (26 atoms, 108 k-points): 27 s on 16 vCPUs (AMD EPYC).", "r²SCAN+rVV10 single point (26 atoms, 108 k-points): 34 s on 16 vCPUs (AMD EPYC).", "Together these used 16 vCPU-minutes."]}}